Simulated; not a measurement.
{"formula": "VSe", "space_group": "P6_3/mmc", "property": "thermal expansion", "method": {"name": "the quasi-harmonic approximation to first order (Grüneisen's relation), by finite displacements in r²SCAN", "program": "The DFT code for the forces and stresses, with our own scripts for the phonons and their sums", "known_error": "In our test of r²SCAN on 31 insulators without moments, mostly simple and all bonded in three dimensions, the mean coefficient near 300 K was typically 9% from the measured one, and nine in ten were within 20%, while the seven whose axes were compared, all uniaxial, were typically 1 × 10⁻⁶/K off along an axis and 4 at worst, which a crystal that expands more may exceed."}, "notes": ["The phonons are frozen waves at 4 special wavevectors, in supercells of up to 32 atoms, with the crystal pulled and pushed by up to 0.8%.", "The modes and the stiffness are kept as at 0 K, so above 300 K a real crystal's coefficient usually rises further than these do.", "The full quasi-harmonic approximation, which lets the crystal soften as it swells, tends to overshoot in insulators. Here the full approximation takes each frequency as a straight line in the strain. In our test on seven cubic crystals, a fifth to a third of its rise over the first-order value came from that simplification.", "The listed modes are at the volume of 0 K, and their Grüneisen parameters are for pressure from all sides. A single mode's is less sure than a group's, above all at a low frequency.", "Left out are defects, melting and other changes of phase, and any anharmonicity beyond the modes' shift with strain.", "The spins are held in their order of 0 K at every temperature, so the change of volume as that order is lost, as in Invar, is left out too, as is their heat capacity.", "Heat's excitation of an ion's low-lying d or f levels isn't calculated, so where such levels are unequally filled the axes can be far off.", "A mean coefficient is over the directions, and at one temperature unless a range is named. The bulk moduli are Reuss's bound. Those at 0 and 300 K are the static lattice's at those temperatures' volumes, so they have only the softening that comes from swelling. The modes are grouped by frequency, and their Grüneisen parameters are weighted by heat capacity. Those, the thermal pressures and any compliances are at the volume of 0 K with zero-point motion, and the mean coefficient is the thermal pressure over three times the modulus there.", "Wavevectors q are in the reciprocal axes of the conventional cell.", "The remaining notes are on the crystal's structure and ground state.", "A non-collinear magnetic order, of which none was calculated, may be lower.", "r²SCAN can choose the wrong magnetic order, or give one to a crystal that really has none."], "caution": "Some of these results are doubtful; see the notes after them.", "structure": {"cell": {"a": 3.75, "c": 6.049}, "sites": [["V", "2a", 0, 0, 0], ["Se", "2c", "1/3", "2/3", 0.25]], "relaxed_in": "r²SCAN", "starting_structure": "a measured one from the Crystallography Open Database"}, "values": {"mean_linear_expansion_at_300_K_1e-6_per_K": 11.1, "expansion_by_axis_at_300_K_1e-6_per_K": {"a": 9.8, "b": 9.8, "c": 13.5}, "thermal_pressure_by_axis_at_300_K_MPa_per_K": {"a": 2.6, "b": 2.6, "c": 3.1}, "compliances_at_0_K_per_TPa": {"S11 + S12": 8.23, "S13": -3.71, "S33": 10.6}, "mean_linear_expansion_by_temperature_1e-6_per_K": {"100 K": 6.5, "200 K": 10.1, "300 K": 11.1, "400 K": 11.4, "500 K": 11.6, "700 K": 11.8, "1000 K": 11.9, "1300 K": null}, "mean_linear_expansion_from_300_to_1000_K_1e-6_per_K": 11.7, "fully_quasi_harmonic_expansion_at_300_K_1e-6_per_K": 11.6, "mean_gruneisen_parameter_at_300_K": 1.3, "mean_frequency_by_third_of_the_modes_cm-1": {"lowest": 111, "middle": 185, "highest": 233}, "gruneisen_parameter_by_third_of_the_modes": {"lowest": 0.7, "middle": 1.5, "highest": 1.8}, "part_of_mean_expansion_by_third_of_the_modes_1e-6_per_K": {"lowest": 2.0, "middle": 4.3, "highest": 4.8}, "thermal_pressure_at_300_K_MPa_per_K": 2.7, "zero_point_swelling_percent_of_volume": 0.5, "volume_at_300_K_Å3_per_atom": 18.63, "density_at_300_K_g_per_cm3": 5.79, "static_bulk_modulus_GPa": 83, "bulk_modulus_at_0_K_GPa": 82, "bulk_modulus_at_300_K_GPa": 80, "heat_capacity_at_constant_pressure_at_300_K_J_per_K_mol_atoms": 23.7, "specific_heat_at_300_K_J_per_g_K": 0.365, "calculated_wavevectors": [{"at": "q = (1/8, 1/8, 0)", "percent_of_zone": 25.0, "modes_as_cm-1_and_gruneisen_parameter": [[60, 0.3], [78, 1.8], [96, 1.0], [106, 0.2], [120, 0.4], [135, 1.0], [137, 0.4], [147, 1.0], [153, 0.9], [171, 0.8], [174, 2.01], [178, 1.43], [195, 1.27], [198, 1.81], [201, 2.0], [211, 1.79], [219, 1.86], [219, 1.71], [225, 1.82], [226, 1.7], [231, 1.9], [236, 2.0], [247, 1.7], [255, 1.22]]}, {"at": "q = (1/4, 1/8, 0)", "percent_of_zone": 25.0, "modes_as_cm-1_and_gruneisen_parameter": [[86, 0.3], [86, 0.3], [104, 1.3], [104, 1.3], [132, 0.6], [132, 0.6], [136, 0.9], [136, 0.9], [145, 1.2], [145, 1.2], [180, 1.45], [180, 1.45], [191, 1.81], [191, 1.81], [203, 1.81], [203, 1.81], [226, 1.92], [226, 1.92], [231, 1.69], [231, 1.69], [236, 1.82], [236, 1.82], [247, 1.34], [247, 1.34]]}, {"at": "q = (1/8, 1/8, 1/2)", "percent_of_zone": 25.0, "modes_as_cm-1_and_gruneisen_parameter": [[77, 0.0], [77, 0.0], [112, 0.9], [112, 0.9], [118, 0.7], [118, 0.7], [143, 0.9], [143, 0.9], [161, 1.5], [161, 1.5], [168, 1.6], [168, 1.6], [209, 1.34], [209, 1.34], [212, 1.33], [212, 1.33], [223, 1.9], [223, 1.9], [231, 1.88], [231, 1.88], [235, 1.76], [235, 1.76], [239, 1.75], [239, 1.75]]}, {"at": "q = (1/4, 1/8, 1/2)", "percent_of_zone": 25.0, "modes_as_cm-1_and_gruneisen_parameter": [[90, 0.1], [90, 0.1], [90, 0.1], [90, 0.1], [128, 1.0], [128, 1.0], [128, 1.0], [128, 1.0], [177, 1.29], [177, 1.29], [177, 1.29], [177, 1.29], [200, 1.77], [200, 1.77], [200, 1.77], [200, 1.77], [230, 1.64], [230, 1.64], [230, 1.64], [230, 1.64], [237, 1.81], [237, 1.81], [237, 1.81], [237, 1.81]]}]}, "measured": ["Measured: volume 16.59 Å³/atom (diffraction)."], "ground_state": {"method": "r²SCAN", "program": "dft", "energy_above_hull_meV_per_atom": 0, "magnetic_order": "antiferromagnetic"}, "notes_on_the_results": {"notes": ["As a check, a set that samples the zone more coarsely (one special wavevector, in a supercell of 32 atoms) gives a mean coefficient of 10.7 × 10⁻⁶/K and a mean Grüneisen parameter of 1.26, both at 300 K. Along an axis the two sets' coefficients differ by up to 0.6 × 10⁻⁶/K. Both sets were chosen by the learned potential PET-OMat, which gives 4.9 × 10⁻⁶/K for the mean coefficient at 300 K, on a structure that the potential relaxed and DFT didn't.", "By 1300 K its length along an axis has changed by over 1.7%, beyond which this first-order theory isn't trusted. At face value, and if the crystal stays solid, its mean coefficient is 11.9 × 10⁻⁶/K at 1300 K, which isn't counted as a result.", "In the coarser set of wavevectors, the Grüneisen parameters of the groups of modes differ by up to 0.11, and their mean frequencies by up to 2%.", "Modes with a negative Grüneisen parameter cancel under 1% of what the rest adds to the mean coefficient. In the coarser set that share is 0%.", "In DFT the crystal has no imaginary mode at the wavevectors that were calculated for these numbers, near the volume that zero-point motion gives it. It is stable throughout the zone in the learned potential PET-OMat, on a structure that the potential relaxed and DFT didn't.", "The modes are counted in a larger cell than the crystal's primitive one, so each listed wavevector also has those that are folded onto it.", "A separate calculation of its harmonic spectrum, by frozen waves, found no imaginary mode at its own wavevectors.", "The remaining notes are on the crystal's structure and ground state.", "Its volume ends 11% larger than in the measured structure from which it began, which is beyond the usual error.", "In its magnetic order, a distortion strains the crystal by up to 0.9% and shifts atoms by up to 0.08 Å, which is averaged out in the structure that is given.", "Without a U, the gap in r²SCAN of a compound with moments on an open d shell can be several times too narrow."]}, "run_times": {"this_property": ["The learned potential PET-OMat, relaxation, and quasi-harmonic phonons in supercells (8-atom unit cell): 88 s on 4 vCPUs (Intel Xeon).", "r²SCAN single point (16 atoms, 96 k-points, spin-polarised): 25 s on 4 vCPUs (AMD EPYC).", "r²SCAN single point, 17 runs (16 atoms, 96 k-points, spin-polarised): from 27 s (530 eV cutoff) to 39 s on 4 vCPUs (AMD EPYC), summing to 9.6 min.", "r²SCAN single point, 56 runs (32 atoms, spin-polarised): from 61 s to 2.0 min (both of those: 48 k-points) on 16 vCPUs (AMD EPYC), summing to 82 min.", "Together these used 23 vCPU-hours."]}}